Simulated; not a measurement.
{"formula": "Sc12Cu6Ga", "space_group": "Im-3", "property": "optical response and colour of a metal", "method": {"name": "r²SCAN", "program": "dft", "known_error": "In our tests on 21 metals, its reflectance near 633 nm missed the measured one by 4 percentage points in the median, but by 19 to 28 in copper, TiN and AuAl₂, and in an earlier test by 38 in VN."}, "notes": ["The spectrum is that of independent particles, without local fields or spin–orbit coupling. The free electrons' damping isn't calculated, but taken as 0.1 eV. The transitions between bands are smeared by 0.1 eV, and their lifetimes, which would smooth peaks and dips, are left out.", "A reflectance is a flat surface's at normal incidence, and the colour is that of its mirror reflection in daylight. They and ε are means over polarisations. The film is free-standing and has that mean ε, and the sunlight is AM1.5G. The sphere is far smaller than the wavelength, and a value for a range is a mean over photon energy.", "r²SCAN puts the filled d bands of Cu too high, so any transitions from them begin too low, in a true metal by some tenths of an eV.", "The lowest plasmon is taken as the first energy at which ε₁ rises through zero with an ε₂ under 2, or under 5 if that zero is sharp. The strongest peak of energy loss can lie far higher. Over 8 eV ε₁ often grazes zero, so the plasmon can be many eV wide, and another zero could have counted. Its energy hasn't been tested against measurement."], "structure": {"cell": {"a": 9.083}, "sites": [["Sc", "24g", 0, 0.1885, 0.2908], ["Cu", "12e", 0.1304, 0, 0.5], ["Ga", "2a", 0, 0, 0]], "relaxed_in": "r²SCAN", "starting_structure": "a calculated one from the Alexandria database"}, "values": {"unscreened_plasma_energy_of_free_electrons_eV": 1.66, "lowest_plasmon_eV": 13.13, "interband_onset_eV": null, "reflectance_percent": {"450 nm": 51, "550 nm": 58, "633 nm": 60, "650 nm": 61}, "permittivity_at_633_nm": {"ε1": -6.2, "ε2": 18}, "interband_ε2": {"0.5 eV": 55, "0.75 eV": 63, "1 eV": 44, "1.25 eV": 33, "1.5 eV": 26, "2 eV": 17, "3 eV": 6.4, "5 eV": 8.7}, "plasmonic_quality_−ε1/ε2_at_633_nm": 0.35, "colour_CIELAB": {"L*": 80, "a*": -3, "b*": 7, "C*": 7}, "sunlight_absorbed_by_an_opaque_piece_percent": 41, "daylight_through_a_10_nm_film_percent": 28, "absorption_of_a_small_sphere_in_water_um2_per_um3": {"400 to 700 nm": 24, "700 to 1350 nm": 4.9}, "mean_interband_ε2_from_800_to_2500_nm": 45}, "ground_state": {"method": "r²SCAN", "program": "dft", "energy_above_hull_meV_per_atom": 45, "magnetic_order": "none"}, "notes_on_the_results": {"notes": ["The mean ε₁ first rises through zero at 0.17 eV, but with an ε₂ of 88 that is too damped to count as a plasmon. The lowest zero that is sharp, or has little loss, is the plasmon at 13.13 eV.", "Up to 8 eV, the mean ε₂ of the transitions between bands has local peaks of 62 at 0.7 eV, 9.0 at 4.2 eV and 6.2 at 6.8 eV. It is already over 1 at 0.3 eV, the lowest energy that is looked at, so no onset is given. A clear window, in which it stays under 1 just above the plasmon, is looked for only where the plasmon lies under 5 eV.", "Between 0.5 and 5 eV, a small sphere of it in water absorbs with its most prominent peak at 2.94 eV, where its cross-section for each volume is 45 μm² per μm³ and ε is −1.8 + 6.6i. By 5 eV that cross-section has risen further, to 60. The sphere's plasmon needs ε₁ near −3.5 and a small ε₂."]}, "run_times": {"this_property": ["r²SCAN single point with independent-particle optics (19 atoms, 6×6×6 k-mesh, 298 bands, k·p interpolation between the k-points): 2.8 min on 4 vCPUs (AMD EPYC)."]}}